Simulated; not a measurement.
{"formula": "MgAg8Al2", "space_group": "C2/m", "property": "orbital make-up of the electronic states", "method": {"name": "r²SCAN, with Löwdin's projections of the states", "program": "our DFT code", "known_error": "In our tests on 61 crystals, our DFT code and VASP agreed within 0.05 eV on a centre and 1 point on a share nine times in ten, but another choice of orbitals often changes a share by 10 to 60% of itself, and typically moves a centre by 0.1 eV, or by 0.3 for an early metal's d and 0.7 for a metal's p."}, "notes": ["Our DFT code projects the states on free atoms' orbitals, made orthogonal by Löwdin's method, and our own script averages over energy, so counts and shares are approximate.", "A shell's centre is the mean energy of the middle 80% of its filled states, over all its element's atoms, and its marks are the means around their 10% and 90% points. Its count includes its share of the bonds, so a formally empty shell has one too.", "Energies are from the Fermi level, and states are counted down to −12 eV, or −17 for Al 3p. A shell may have gaps between its marks, so its centre is a mean and needn't be a level. Weight in a distant band can pull a mark far out, and the centre too.", "Densities of states are of both spins, and are converged to about 5%, except beside narrow peaks and in dips. Those at the Fermi level are averaged over about 0.1 eV, so beside a steep edge they take in its tail."], "caution": "Some of these results are doubtful; see the notes after them.", "structure": {"cell": {"a": 14.46, "b": 4.128, "c": 6.5, "beta": 107.1}, "sites": [["Mg", "2a", 0, 0, 0], ["Ag", "4i", 0.0981, 0, 0.4619], ["Ag", "4i", 0.182, 0, 0.92], ["Ag", "4i", 0.3577, 0, 0.7978], ["Ag", "4i", 0.4529, 0, 0.271], ["Al", "4i", 0.2751, 0, 0.3554]], "relaxed_in": "r²SCAN", "starting_structure": "a calculated one from the Alexandria database"}, "values": {"filled_shells": {"Ag 4d": {"electrons_per_atom": 9.8, "centre_eV": -5.28, "lower_mark_eV": -6.5, "upper_mark_eV": -4.0}, "Al 3p": {"electrons_per_atom": 2.7, "centre_eV": -3.62, "lower_mark_eV": -7.1, "upper_mark_eV": -0.5}}, "states_at_the_fermi_level_per_eV_per_atom": 0.24, "mean_states_per_eV_per_atom_in_ranges_from_the_fermi_level": {"−1.5 to 0 eV": 0.28, "−0.3 to 0 eV": 0.25, "0 to 0.3 eV": 0.25, "0 to 1.5 eV": 0.24}, "shares_at_the_fermi_level_percent": {"Al 3p": 35, "Ag 4d": 12, "the rest": 53}, "states_at_the_fermi_level_per_eV_per_atom_of_its_element": {"Ag 4d": 0.04, "Al 3p": 0.46}}, "ground_state": {"method": "r²SCAN", "program": "our DFT code", "energy_above_hull_meV_per_atom": 16, "magnetic_order": "none"}, "notes_on_the_results": {"notes": ["Within 1.5 eV of the Fermi level the density of states, per eV and atom and averaged over about 0.1 eV, is highest (0.30) at −1.25 eV. Within 1.5 eV of the Fermi level it is lowest (0.20) at +1.40 eV.", "The rest of the states lies in shells that aren't named, such as most elements' outer s, or in no orbital, as between the atoms. At the Fermi level it is so large that the named shells are a poor description. Most metals' empty p shells aren't projected on, so their neighbours' counts and shares take in part of that weight."]}, "run_times": {"this_property": ["Our DFT code, r²SCAN single point with density of states (11 atoms, 486 k-points, 3,179-point k-mesh for the density of states): 67 s on 16 vCPUs (AMD EPYC)."]}}